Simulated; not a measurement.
{"formula": "Sr2Pd2Au", "space_group": "Immm", "property": "optical response and colour of a metal", "method": {"name": "r²SCAN", "program": "dft", "known_error": "In our tests on 21 metals, its reflectance near 633 nm missed the measured one by 4 percentage points in the median, but by 19 to 28 in copper, TiN and AuAl₂, and in an earlier test by 38 in VN."}, "notes": ["The spectrum is that of independent particles, without local fields or spin–orbit coupling. The free electrons' damping isn't calculated, but taken as 0.1 eV. The transitions between bands are smeared by 0.1 eV, and their lifetimes, which would smooth peaks and dips, are left out.", "A reflectance is a flat surface's at normal incidence, and the colour is that of its mirror reflection in daylight. They and ε are means over polarisations. The film is free-standing and has that mean ε, and the sunlight is AM1.5G. The sphere is far smaller than the wavelength, and a value for a range is a mean over photon energy.", "r²SCAN puts the filled d bands of Au too high, so any transitions from them begin too low, in a true metal by some tenths of an eV.", "The lowest plasmon is taken as the first energy at which ε₁ rises through zero with an ε₂ under 2, or under 5 if that zero is sharp. The strongest peak of energy loss can lie far higher."], "values": {"unscreened_plasma_energy_of_free_electrons_eV": 4.14, "least_unscreened_plasma_energy_over_polarisations_eV": 3.5, "polarisation_of_plasmon_and_onset": "along a", "lowest_plasmon_eV": 6.95, "interband_onset_eV": null, "reflectance_percent": {"450 nm": 41, "550 nm": 45, "633 nm": 49, "650 nm": 49}, "permittivity_at_633_nm": {"ε1": -3.0, "ε2": 12}, "interband_ε2": {"0.5 eV": 18, "0.75 eV": 20, "1 eV": 25, "1.25 eV": 21, "1.5 eV": 13, "2 eV": 11, "3 eV": 7.5, "5 eV": 5.1}, "plasmonic_quality_−ε1/ε2_at_633_nm": 0.25, "colour_CIELAB": {"L*": 73, "a*": 3, "b*": 5, "C*": 6}, "sunlight_absorbed_by_an_opaque_piece_percent": 49, "daylight_through_a_10_nm_film_percent": 43, "width_of_hyperbolic_range_eV": 0.0, "absorption_of_a_small_sphere_in_water_um2_per_um3": {"400 to 700 nm": 22, "700 to 1350 nm": 8.7}, "mean_interband_ε2_from_800_to_2500_nm": 20}, "structure": {"cell": {"a": 4.693, "b": 5.738, "c": 8.94}, "sites": [["Sr", "4i", 0, 0, 0.3009], ["Pd", "4g", 0, 0.2606, 0], ["Au", "2b", 0, 0.5, 0.5]], "relaxed_in": "r²SCAN", "starting_structure": "a calculated one from the Alexandria database"}, "ground_state": {"method": "r²SCAN", "program": "dft", "energy_above_hull_meV_per_atom": 14, "magnetic_order": "none"}, "notes_on_the_results": {"notes": ["The free electrons' plasma energy is 4.14 eV (4.7 along a, 4.1 along b and 3.5 along c). The plasmon is given for light polarised along a, where the crystal conducts best. That polarisation's ε₁ first rises through zero at 3.91 eV, but with an ε₂ of 6.7 that is too damped to count as a plasmon. The lowest zero that is sharp, or has little loss, is the plasmon at 6.95 eV. By axis, the lowest plasmons are: 6.95 eV (a zero at 3.91 eV is too damped) along a, 7.86 eV (a zero at 0.76 eV is too damped) along b and none under 8 eV (a zero at 1.37 eV is too damped) along c.", "Up to 8 eV, the mean ε₂ of the transitions between bands has a local peak of 25 at 1.0 eV. For light polarised along a, the ε₂ of the transitions between bands is already over 1 at 0.3 eV, the lowest energy that is looked at, so no onset is given. A clear window, in which it stays under 1 just above the plasmon, is looked for only where the plasmon lies under 5 eV.", "At 633 nm, by axis, ε is −9.7 + 13i along a, −4.1 + 16i along b and 4.9 + 6.2i along c. Depending on the polarisation, it reflects 65% along a, 56% along b and 27% along c, a contrast of 38 points.", "The absorption of a small sphere of it in water has no strong, clear peak between 0.5 and 5 eV, but rises to 87 μm² per μm³ by 5 eV. The sphere's plasmon needs ε₁ near −3.5 and a small ε₂.", "From 1.38 eV to 5.08 eV, ε₁ is negative for one polarisation and positive for another, and that is the widest of several such stretches. But to count as hyperbolic it has to be larger in size than ε₂ in both, and no such range is 0.05 eV wide. Within that stretch it comes nearest at 2.00 eV, where ε is −9.3 + 12i along a, −4.4 + 15i along b and 4.9 + 6.2i along c."]}, "run_times": {"this_property": ["r²SCAN single point with independent-particle optics (5 atoms, 576 k-points, 288-point k-mesh for the optics, 94 bands, k·p interpolation between the k-points): 88 s on 4 vCPUs (AMD EPYC)."]}}